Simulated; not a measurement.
{"formula": "Tb4Mg3Co2", "space_group": "P2/m", "property": "plasma frequency and Fermi velocity", "method": {"name": "r²SCAN", "program": "Our DFT code and BoltzTraP2 26.3.1", "known_error": "In our tests on 28 metals, its plasma frequencies missed the measured ones by 13% in the median and were mostly too high, most of all in the magnets Fe and FeSn, at 1.7 and 2.6 times the measured."}, "notes": ["BoltzTraP2 interpolated the bands from 2752 irreducible k-points. The sums over the Fermi surface are at 300 K, without spin–orbit coupling. The plasma frequency is Drude's, unscreened. All electrons are taken to have one mean free path λ, which isn't calculated. Correlations that make electrons heavier are left out.", "These are the figures of the magnetic order that is given, and can change much with that order.", "The remaining notes are on the crystal's structure and ground state.", "Tb is calculated as trivalent, with its 4f electrons held in the core, so their moment and levels are left out. Its PAW file is pslibrary's, regenerated with an added f projector that was set by agreement with VASP.", "r²SCAN puts the magnetic metals Cr, Fe and Co too low in energy beside many of their compounds, so one that has been made can seem unstable, most of all where that element is among its competing phases.", "r²SCAN can give a metal moments that are too large, or that the real one lacks, and can choose the wrong order."], "structure": {"cell": {"a": 7.619, "b": 3.606, "c": 8.374, "beta": 109.37}, "sites": [["Tb", "2m", 0.0943, 0, 0.7225], ["Tb", "2m", 0.3944, 0, 0.1784], ["Mg", "1b", 0, 0.5, 0], ["Mg", "2n", 0.2945, 0.5, 0.4998], ["Co", "2n", 0.3533, 0.5, 0.898]], "relaxed_in": "r²SCAN", "starting_structure": "a calculated one from the Materials Project"}, "values": {"plasma_frequency_eV": 1.99, "rms_fermi_velocity_1e5_m_per_s": 2.37, "resistivity_times_mean_free_path_1e-16_ohm_m2": 32.6, "lowest_plasma_frequency_eV": 1.63, "highest_plasma_frequency_eV": 2.44, "resistivity_times_mean_free_path_along_best_axis_1e-16_ohm_m2": 25.2, "resistivity_times_mean_free_path_along_worst_axis_1e-16_ohm_m2": 43.5}, "ground_state": {"method": "r²SCAN", "program": "our DFT code", "energy_above_hull_meV_per_atom": 3, "magnetic_order_without_4f_moments": "antiferromagnetic"}, "notes_on_the_results": {"notes": ["The plasma frequency is 2.44 eV along b, 1.82 normal to the ab plane and 1.63 along a, with a root mean square of 1.99. On their own k-mesh, these sums have 0.65 states per eV and atom at the Fermi level.", "The resistivity times λ is 25.2 × 10⁻¹⁶ Ω m² along b, 34.0 at 3° from the normal to the ab plane and 43.5 at 3° from a, with a harmonic mean of 32.6."]}, "run_times": {"this_property": ["Our DFT code, r²SCAN single point with band energies, 15 runs (18 atoms, 210 k-points, spin-polarised): from 40 s (bands at 55 k-points) to 2.5 min (bands at 489 k-points) on 16 vCPUs (AMD EPYC), summing to 26 min.", "BoltzTraP2, band interpolation and Boltzmann transport, 5 runs (18 atoms, 22 bands): from 3 s (55 irreducible k-points) to 50 s (2,752 irreducible k-points) on 4 vCPUs (AMD EPYC), summing to 72 s.", "Together these used 7.0 vCPU-hours."]}}